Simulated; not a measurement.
{"formula": "Y2O3", "space_group": "P-3m1", "property": "point defect", "of": {"defect": "interstitial H"}, "method": {"name": "HSE06 supercell at one k-point, with the atoms held where r²SCAN left them after a search in PBEsol, and corrected for its size", "program": "VASP 6.6.1, with our DFT code for the band gap and the permittivities, and pydefect 0.10.1 for the correction", "known_error": "Hydrogen's levels were 0.09 eV from measured ones on average in eight semiconductors, though in wide gaps it came out deep where a shallow state is also seen."}, "notes": ["Charges from +1 to −1 were calculated, in a supercell of 70 atoms whose images lie 9.7 Å apart. There, at one mean-value k-point, away from Γ, VASP relaxed 13 defect structures with PBEsol, and then, with r²SCAN, the best at each charge that the defect held. A relaxation stops, often at its first step in the second functional, once it is predicted to gain under 4 meV more in the first or 8 meV in the second, and that gain is counted. One that runs out of steps may have up to 50 meV left. The size correction (after Kumagai and Oba) uses a static permittivity of 18.7 to 19.1 by axis.", "Only its likeliest places were calculated, so a lower one may have been missed. Only the nearest neighbours are listed, so longer bonds may be left out.", "The remaining notes are on the crystal's structure and ground state.", "The gap in r²SCAN is typically 20 to 30% too narrow, by our tests."], "caution": "Some of these results are doubtful; see the notes after them.", "values": {"host_band_gap_eV": 5.75, "stable_charges": [1, -1], "transition_levels": [{"charges": "+1/-1", "above_valence_band_eV": 3.47, "below_conduction_band_eV": 2.27}]}, "structure": {"cell": {"a": 3.656, "c": 5.847}, "sites": [["Y", "2d", "1/3", "2/3", 0.2492], ["O", "1a", 0, 0, 0], ["O", "2d", "1/3", "2/3", 0.6467]], "relaxed_in": "r²SCAN", "starting_structure": "a calculated one from the Open Quantum Materials Database"}, "ground_state": {"method": "r²SCAN", "program": "our DFT code", "energy_above_hull_meV_per_atom": 55, "magnetic_order": "none"}, "notes_on_the_results": {"notes": ["VASP then ran HSE06 on three of the defect's structures and on the perfect cell, with the atoms held. Those are the states that were stable in r²SCAN or might become so, and the hybrid hasn't tested any other charge. The valence-band top is the perfect cell's highest level, moved by r²SCAN's step from its k-point to the true top, and the gap of 5.7 eV is HSE06's by our DFT code.", "As the Fermi level rises through the gap, the defect's charge goes from +1 to −1. (+1/−1) lies 3.47 eV above the valence-band top and 2.27 eV below the conduction-band bottom. It takes more than one electron at once (negative U), and there the charge 0 lies 1.33 eV higher.", "Counting from the valence-band top, the study from r²SCAN's energies, in the same gap, has (+1/−1) at 3.38 eV.", "At a charge of +1, it has 1 O at 0.99 Å. At a charge of −1, it has 6 Y at 2.31 to 2.65 Å and 7 O at 2.35 to 2.69 Å.", "HSE06 often makes so wide a gap too narrow, by a few tenths of an eV or, in the widest, by over 2 eV, so levels may lie further from one edge or both than is given, and one just inside the true gap may be missed.", "The remaining notes are on the crystal's structure and ground state.", "The crystal lies 55 meV per atom above another structure of this formula, a measured one (COD 1513300) in space group Ia-3."]}, "run_times": {"this_property": ["Our DFT code, r²SCAN single point (5 atoms, 196 k-points): 2 s on 4 vCPUs (AMD EPYC 9R45).", "Our DFT code, HSE06 single point with band energies (5 atoms, 100 k-points, bands at 2 k-points): 12 s on 16 vCPUs (AMD EPYC).", "Our DFT code, r²SCAN single point with band energies (5 atoms, 320 k-points, bands at 4 k-points): 6 s on 4 vCPUs (AMD EPYC).", "Our DFT code, r²SCAN DFPT Γ-point phonons, permittivity and Born charges with their ground state (5 atoms, 196 k-points, further k-points of its own for the field's response): 24 s on 4 vCPUs (Intel Xeon Platinum 8175M).", "pydefect, finite-size charge corrections, 15 runs: 2 to 3 s each on 4 vCPUs, summing to 36 s.", "Its runs, timed or not, include those on the perfect crystal, and the semilocal search for the defect's structures."]}}